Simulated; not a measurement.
{"formula": "Zr20Sn13", "space_group": "P2/m", "property": "Bader charges", "method": {"name": "r²SCAN, with Bader's analysis of the density", "program": "our DFT code", "known_error": "In our tests on over 100 crystals, our DFT code's and VASP's mean charges of an element differed by 0.01 e in the median, and by about 0.3 e at most, in perchlorates, where our DFT code's match a calculation with all the electrons."}, "notes": ["Sites are numbered by element in the order of the structure's list, and are given only where an element's atoms differ by 0.05 e or more.", "A Bader charge is not an oxidation state: in a salt it's usually smaller, and in an alloy it also counts how the atoms share the space.", "Our own script averages the atoms' charges, and gives any maximum of the density on a bond between two like atoms of a non-metal or metalloid to those atoms.", "Electrons between the atoms, as in an electride, count as an atom's unless the density has a maximum there.", "The values leave out spin–orbit coupling."], "values": {"mean_charges_e": {"Zr": 1.09, "Sn": -1.67}, "charges_of_unlike_sites_e": {"Zr1": 1.01, "Zr2": 1.0, "Zr3": 0.99, "Zr4": 0.99, "Zr5": 1.19, "Zr6": 1.11, "Zr7": 1.1, "Zr8": 1.2, "Sn1": -1.47, "Sn2": -1.61, "Sn3": -1.78, "Sn4": -1.6, "Sn5": -1.78}, "mean_basin_volumes_Å3": {"Zr": 18.1, "Sn": 29.9}}, "structure": {"cell": {"a": 5.865, "b": 14.881, "c": 8.602, "beta": 89.92}, "sites": [["Zr", "2i", 0, 0.3344, 0], ["Zr", "2j", 0.5, 0.3344, 0], ["Zr", "2k", 0, 0.1676, 0.5], ["Zr", "2l", 0.5, 0.1669, 0.5], ["Zr", "2m", 0.2699, 0, 0.2677], ["Zr", "2n", 0.2506, 0.5, 0.7515], ["Zr", "4o", 0.2491, 0.3788, 0.3763], ["Zr", "4o", 0.2673, 0.1364, 0.8666], ["Sn", "1a", 0, 0, 0], ["Sn", "2m", 0.2406, 0, 0.6142], ["Sn", "2n", 0.2496, 0.5, 0.1092], ["Sn", "4o", 0.2423, 0.198, 0.1971], ["Sn", "4o", 0.2515, 0.3086, 0.6919]], "relaxed_in": "r²SCAN", "starting_structure": "a calculated one from the Materials Project"}, "ground_state": {"method": "r²SCAN", "program": "our DFT code", "energy_above_hull_meV_per_atom": 3, "magnetic_order": "none"}, "run_times": {"this_property": ["Our DFT code, r²SCAN single point with Bader charges (33 atoms, 126 k-points): 1.7 min on 16 vCPUs (Intel Xeon)."]}}